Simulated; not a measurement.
{"formula": "Ca3Pd6PtB2", "space_group": "R-3m", "property": "orbital make-up of the electronic states", "method": {"name": "r²SCAN, with Löwdin's projections of the states", "program": "our DFT code", "known_error": "In our tests on 61 crystals, our DFT code and VASP agreed within 0.05 eV on a centre and 1 point on a share nine times in ten, but another choice of orbitals often changes a share by 10 to 60% of itself, and typically moves a centre by 0.1 eV, or by 0.3 for an early metal's d and 0.7 for a metal's p."}, "notes": ["Our DFT code projects the states on free atoms' orbitals, made orthogonal by Löwdin's method, and our own script averages over energy, so counts and shares are approximate.", "A shell's centre is the mean energy of the middle 80% of its filled states, over all its element's atoms, and its marks are the means around their 10% and 90% points. Its count includes its share of the bonds, so a formally empty shell has one too.", "Energies are from the Fermi level, and states are counted down to −12 eV, or −17 for B 2p. A shell may have gaps between its marks, so its centre is a mean and needn't be a level. Weight in a distant band can pull a mark far out, and the centre too.", "Densities of states are of both spins, and are converged to about 5%, except beside narrow peaks and in dips. Those at the Fermi level are averaged over about 0.1 eV, so beside a steep edge they take in its tail.", "The rest of the states lies in shells that aren't named, such as most elements' outer s, or in no orbital, as between the atoms. Most metals' empty p shells aren't projected on, so their neighbours' counts and shares take in part of that weight.", "The empty d shell of Ca is projected on for the shares, and not for the counts.", "The d shell of Ca is wide enough to take in part of the neighbours' states, so its weight at the Fermi level can be too high.", "These states are calculated without spin–orbit coupling, which would split Pt 5d."], "values": {"filled_shells": {"Pd 4d": {"electrons_per_atom": 9.3, "centre_eV": -3.6, "lower_mark_eV": -5.6, "upper_mark_eV": -1.9}, "Pt 5d": {"electrons_per_atom": 9.3, "centre_eV": -2.69, "lower_mark_eV": -4.2, "upper_mark_eV": -1.3}, "B 2p": {"electrons_per_atom": 2.4, "centre_eV": -4.61, "lower_mark_eV": -6.4, "upper_mark_eV": -0.8}}, "states_at_the_fermi_level_per_eV_per_atom": 0.18, "mean_states_per_eV_per_atom_in_ranges_from_the_fermi_level": {"−1.5 to 0 eV": 0.44, "−0.3 to 0 eV": 0.17, "0 to 0.3 eV": 0.25, "0 to 1.5 eV": 0.38}, "shares_at_the_fermi_level_percent": {"Pd 4d": 22, "B 2p": 22, "Ca 3d": 18, "Pt 5d": 6, "the rest": 32}, "states_at_the_fermi_level_per_eV_per_atom_of_its_element": {"Ca 3d": 0.13, "Pd 4d": 0.08, "Pt 5d": 0.13, "B 2p": 0.24}}, "structure": {"cell": {"a": 5.489, "c": 22.764}, "sites": [["Ca", "3a", 0, 0, 0], ["Ca", "6c", 0, 0, 0.1454], ["Pd", "18h", 0.1653, 0.8347, 0.3977], ["Pt", "3b", 0, 0, 0.5], ["B", "6c", 0, 0, 0.3314]], "relaxed_in": "r²SCAN", "starting_structure": "a calculated one from the Open Quantum Materials Database"}, "ground_state": {"method": "r²SCAN", "program": "our DFT code", "energy_above_hull_meV_per_atom": 28, "magnetic_order": "none"}, "notes_on_the_results": {"notes": ["Within 1.5 eV of the Fermi level the density of states, per eV and atom and averaged over about 0.1 eV, is highest (0.74) at −1.45 eV. Within 1.5 eV of the Fermi level it is lowest (0.15) at −0.10 eV."]}, "run_times": {"this_property": ["Our DFT code, r²SCAN single point with density of states, 2 runs (12 atoms, 8×8×8 k-mesh, 14×14×14 k-mesh for the density of states): 29 to 31 s each on 16 vCPUs (AMD EPYC).", "Of these, the runs added for the analysis of the shells (methods run: r²SCAN) used 8.3 vCPU-minutes.", "Of these, the runs added for the analysis of the Fermi level (methods run: r²SCAN) used 7.7 vCPU-minutes.", "A calculation may also rest on runs that weren't added for it."]}}